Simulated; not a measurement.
{"formula": "CrTa2F12", "space_group": "P-1", "property": "dielectric response", "method": {"name": "r²SCAN+U+rVV10 (U = 1 eV on Cr) finite displacements for the vibrations and the Born charges, by forces and Berry phases, and HSE06 perturbation theory for the electronic permittivity, at 0 K, in its magnetic order", "program": "dft", "known_error": "In our tests of this method on magnetic insulators in which HSE06 gave a value, most of them with a U, the electronic permittivity was typically 5% from the measured one (12 crystals, whose mean errors reached 10%), and the static one typically 7% (15, many measured at room temperature, whose mean errors reached 21%), but no tested crystal was made of layers or chains."}, "notes": ["Perturbation theory here doesn't take r²SCAN with spin, so the electronic permittivity is HSE06's, on the same structure.", "The indices and the reflectance, at normal incidence, hold well below the gap and above the vibrations, and the polarisability is by Clausius and Mossotti's relation. A single permittivity is a mean over directions, and the single index and the reflectance follow from the mean electronic permittivity. The principal indices are listed lowest first, and the birefringence is their spread.", "Tensors have x along a and y in the plane of a and b, and a Born tensor is that of the atom at its site's listed position, with a row for each direction of the field. An element's sites are numbered in the structure's order.", "The listed frequencies are harmonic, at Γ and transverse, with each degenerate set given once. Stability away from Γ wasn't calculated.", "The values leave out spin–orbit coupling.", "The remaining notes are on the crystal's structure and ground state.", "In our tests on five chlorides and bromides, the gap in r²SCAN with a U was up to 1.5 eV too narrow. We have tested no fluoride, whose gap may be several eV too narrow.", "r²SCAN+U+rVV10 can choose the wrong magnetic order, or give one to a crystal that really has none."], "caution": "The crystal's structure or ground state is in some doubt; see the notes after the results.", "structure": {"cell": {"a": 4.976, "b": 5.408, "c": 8.774, "alpha": 75.84, "beta": 87.84, "gamma": 63.07}, "sites": [["Cr", "1a", 0, 0, 0], ["Ta", "2i", 0.2239, 0.5175, 0.7232], ["F", "2i", 0.1891, 0.2595, 0.9237], ["F", "2i", 0.191, 0.2542, 0.2793], ["F", "2i", 0.1922, 0.2688, 0.6215], ["F", "2i", 0.2532, 0.7405, 0.8675], ["F", "2i", 0.2884, 0.746, 0.5475], ["F", "2i", 0.3514, 0.7116, 0.2144]], "relaxed_in": "r²SCAN+U+rVV10 (U = 1 eV on Cr)", "starting_structure": "a guess, made by putting other elements into another crystal's structure, and relaxing or resizing it with learned potentials"}, "values": {"static_permittivity": 5.34, "electronic_permittivity": 2.26, "ionic_permittivity": 3.09, "refractive_index": 1.5, "principal_refractive_indices": [1.499, 1.502, 1.505], "birefringence": 0.006, "reflectance_below_the_gap": 0.04, "electronic_polarisability_Å3_per_formula_unit": 14.3, "static_permittivity_tensor": [[5.29, 0.31, -0.04], [0.31, 5.37, -0.07], [-0.04, -0.07, 5.37]], "electronic_permittivity_tensor": [[2.26, 0, 0], [0, 2.26, 0], [0, 0, 2.25]], "born_charges_e": [{"site": "Cr", "mean": 2.36, "tensor": [[2.2, 0.16, 0.05], [0.1, 2.63, 0.02], [-0.39, 0.01, 2.24]]}, {"site": "Ta", "mean": 5.24, "tensor": [[5.29, -0.07, -0.24], [0.1, 5.12, 0.04], [0.14, 0.06, 5.29]]}, {"site": "F1", "mean": -1.16, "tensor": [[-1.13, -0.48, 0.66], [-0.45, -0.95, 0.55], [0.55, 0.5, -1.4]]}, {"site": "F2", "mean": -0.97, "tensor": [[-1.37, 0.59, 0.03], [0.56, -1.0, -0.04], [-0.1, 0.07, -0.55]]}, {"site": "F3", "mean": -0.96, "tensor": [[-0.77, -0.41, -0.25], [-0.44, -1.2, -0.41], [-0.34, -0.52, -0.92]]}, {"site": "F4", "mean": -1.16, "tensor": [[-0.7, -0.2, -0.18], [-0.22, -1.63, -0.89], [-0.18, -0.76, -1.16]]}, {"site": "F5", "mean": -0.99, "tensor": [[-0.78, -0.19, 0.48], [-0.21, -0.69, 0.36], [0.51, 0.38, -1.49]]}, {"site": "F6", "mean": -1.17, "tensor": [[-1.65, 0.69, -0.52], [0.62, -0.98, 0.37], [-0.38, 0.27, -0.89]]}], "infrared_active_frequencies_cm-1": [84, 91, 111, 131, 154, 165, 179, 187, 197, 205, 249, 271, 283, 348, 363, 502, 524, 570, 658, 676, 727], "permittivity_that_each_adds": [0.08, 0.04, 0.08, 0.18, 0.13, 0.22, 0.5, 0.17, 0.28, 0.37, 0.02, 0.04, 0.02, 0.04, 0.05, 0.25, 0.24, 0.22, 0.07, 0.07, 0.01], "other_optical_frequencies_cm-1": [56, 62, 76, 106, 119, 132, 155, 167, 189, 207, 243, 251, 289, 307, 316, 438, 518, 617, 662, 677, 733], "highest_polar_longitudinal_frequency_cm-1": 742}, "ground_state": {"method": "r²SCAN+U+rVV10", "program": "dft", "energy_above_hull_meV_per_atom": 0, "magnetic_order": "ferromagnetic", "kind_of_order_is_decided_in_this_method": false}, "notes_on_the_results": {"notes": ["Light that passes straight through the layers has indices of 1.502 and 1.504, which differ by 0.003.", "For a field straight across the layers the static permittivity is 5.37. Of the 3.09 that the ions add to the mean permittivity, 0.50 comes from the vibration at 179 cm⁻¹ (kinetic energy 65% F, 23% Cr and 12% Ta), 0.37 from that at 205 cm⁻¹ (65% F, 25% Ta and 10% Cr) and 0.28 from that at 197 cm⁻¹ (79% F and 16% Ta). The lowest vibration that adds 0.1 or more is at 131 cm⁻¹ (90% F), and adds 0.18. The polar vibrations' mean frequency, weighted by what each adds and taken over inverse squares, is 198 cm⁻¹. That leaves out those under 91 cm⁻¹, which together add only 0.08.", "The lowest optical vibration's kinetic energy is 59% Ta and 41% F, and the highest one's 95% F.", "The structure's symmetry forbids piezoelectricity.", "For comparison, the crystal was relaxed again and calculated wholly in PBEsol, with a U of 2.8 eV on Cr, without dispersion forces. Its volume there is 19.9% larger. Its gap on the k-mesh is then 2.58 eV. That gives a mean electronic permittivity of 2.19 and a static one of 4.52, with the lowest vibration at 38 cm⁻¹. That relaxation, and any run in PBEsol with phonons or Berry phases, count in this record's times, but not in its values.", "The remaining notes are on the crystal's structure and ground state.", "The lowest calculated mixture of competing phases rests on the fitted energy of Cr, with which that metal's compounds are usually off by 0.1 eV for each of its atoms, and seldom by over 0.3. Alloys and other metal-rich compounds of Cr are left out in r²SCAN+U+rVV10, and one of them might lower the mixture.", "The magnetic order is undecided, since the lowest states are too close to rank with confidence."]}, "run_times": {"this_property": ["r²SCAN+U+rVV10 finite-difference Γ-point phonons with their ground state (15 atoms, 80 k-points, spin-polarised): 9.0 min on 16 vCPUs (Intel Xeon).", "r²SCAN+U+rVV10 single point with Berry-phase polarisation, 46 runs (15 atoms, 144 k-points, spin-polarised): 17 to 55 s each on 16 vCPUs (Intel Xeon), summing to 24 min.", "HSE06 single point (15 atoms, 24 k-points, spin-polarised): 2.5 min on 16 vCPUs (Intel Xeon).", "HSE06 DFPT permittivity and Born charges with their ground state (15 atoms, 24 k-points, further k-points of its own for the field's response, spin-polarised): 6.3 min on 16 vCPUs (Intel Xeon).", "PBEsol+U single point, 4 runs (15 atoms, spin-polarised): from 12 s (24 k-points, light settings) to 22 s (60 k-points) on 4 vCPUs (AMD EPYC), summing to 65 s.", "PBEsol+U search for the lowest filling of the orbitals, 2 runs (15 atoms, spin-polarised, light settings): 8 s (12 k-points) and 13 s (18 k-points) on 4 vCPUs (AMD EPYC).", "PBEsol+U relaxation, 3 runs (15 atoms, spin-polarised): from 15 s (48 k-points, 2 steps) to 32 s (60 k-points, 12 steps) on 16 vCPUs (AMD EPYC), summing to 78 s.", "PBEsol+U single point with band energies, 2 runs (15 atoms, 168 k-points, spin-polarised): 24 s (bands at 133 k-points) and 30 s (bands at 59 k-points) on 16 vCPUs (AMD EPYC).", "PBEsol+U DFPT Γ-point phonons, permittivity and Born charges with their ground state (15 atoms, 75 k-points, further k-points of its own for the field's response, spin-polarised): 2.8 min on 16 vCPUs (Intel Xeon).", "Together these used 12 vCPU-hours."]}}